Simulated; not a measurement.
{"formula": "CaCu3O4", "space_group": "Pm-3n", "property": "electric field gradients and quadrupole couplings", "method": {"name": "r²SCAN", "program": "dft", "known_error": "In our tests on 74 crystals, none a known magnet or with a U, 83 quadrupole couplings lay typically 10% from the measured ones, but small ones can be far off, and in four salts with nearly degenerate d orbitals Fe's Mössbauer splittings were mostly 1.6 to 3 times too large."}, "notes": ["The gradients are for atoms at rest. Vzz is the tensor's principal value of largest size. A coupling is the size of eQVzz/h, for the isotope's tabulated quadrupole moment Q (Stone, IAEA, INDC(NDS)-0833, 2021).", "The remaining notes are on the crystal's structure and ground state.", "r²SCAN can choose the wrong magnetic order, or give one to a crystal that really has none."], "caution": "The crystal's structure or ground state is in some doubt; see the notes after the results.", "structure": {"cell": {"a": 5.544}, "sites": [["Ca", "2a", 0, 0, 0], ["Cu", "6c", 0.25, 0, 0.5], ["O", "8e", 0.25, 0.25, 0.25]], "relaxed_in": "r²SCAN", "starting_structure": "a calculated one from the Materials Project"}, "values": {"sites": {"Ca": {"Vzz_1e21_V_per_m2": 0.25, "asymmetry": 0.53, "isotope": "43Ca", "quadrupole_coupling_size_MHz": 0.244, "highest_NQR_line_MHz": 0.051}, "Cu": {"Vzz_1e21_V_per_m2": -1.28, "asymmetry": 0.73, "isotope": "63Cu", "quadrupole_coupling_size_MHz": 6.82, "highest_NQR_line_MHz": 3.7}, "O": {"Vzz_1e21_V_per_m2": -10.4, "asymmetry": 0.16, "isotope": "17O", "quadrupole_coupling_size_MHz": 6.43, "highest_NQR_line_MHz": 1.92}}}, "ground_state": {"method": "r²SCAN", "program": "dft", "energy_above_hull_meV_per_atom": 0, "magnetic_order": "antiferromagnetic"}, "notes_on_the_results": {"notes": ["By Löwdin's projections, Cu's d orbitals hold 9.35 electrons, and dxy + dx²−y² − (dxz + dyz)/2 − dz² is −0.31, with z along the axis of Vzz. These counts move charge from anions to cations, so they compare only between sites with like neighbours, and to about 0.03 electron. A positive imbalance makes Vzz more positive, but uneven p orbitals, which aren't counted, often outweigh it.", "The gradients are those of the magnetic state, whose order, uneven filling of the orbitals or slight distortion can give a site a gradient or an asymmetry that the structure's symmetry forbids. Where it makes a site's atoms differ, the largest is given. Vzz runs from −1.28 to −0.68 at Cu. An NQR line leaves out the hyperfine field of that order, which would split it.", "The remaining notes are on the crystal's structure and ground state.", "In its magnetic order, a distortion strains the crystal by up to 0.2% and shifts atoms by up to 0.03 Å, which is averaged out in the structure that is given.", "Without a U, the gap in r²SCAN of a compound with moments on an open d shell can be several times too narrow."]}, "run_times": {"this_property": ["r²SCAN single point with electric field gradients (32 atoms, 128 k-points, spin-polarised): 44 s on 16 vCPUs (AMD EPYC).", "r²SCAN single point (32 atoms, 128 k-points, spin-polarised): 49 s on 16 vCPUs (AMD EPYC).", "Together these used 25 vCPU-minutes."]}}